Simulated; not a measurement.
{"formula": "PrFeO3", "space_group": "Pnma", "property": "magnetic ground state among collinear orders", "method": {"name": "r²SCAN+U (U = 2.5 eV on Fe)", "program": "our DFT code", "known_error": "On oxides and halides with a U in our tests, it told rightly whether a magnet has a net moment or is an antiferromagnet in 158 of 184, missed measured ordered moments by 0.3 μB on average, and gave an order to 10 of 11 that really have none. Its competing phases and elements may have used one too. Put on one zero, their energies agreed within 0.13 meV per atom in nine of ten, but about one magnetic run in fifty ended in another state."}, "notes": ["The moments are spins alone, and a site's is that within a sphere whose radius is about 0.4 of its atom's shortest bond.", "Pr is calculated as trivalent, with its 4f electrons held in the core, so their moment and levels are left out. Its PAW file is pslibrary's, regenerated with an added f projector that was set by agreement with VASP.", "Pr's filled 4f level can really lie above the anions' bands, and narrow the gap greatly.", "In our tests on oxides, the gap in r²SCAN with a U missed measured ones by 0.5 eV on average, and was about as often too wide as too narrow."], "caution": "Some of these results are doubtful; see the notes after them.", "values": {"magnetic_order_without_4f_moments": "antiferromagnetic", "kind_of_order_is_decided_in_this_method": true, "net_moment_without_4f_moments_μB_per_formula_unit": 0.0, "site_moments_without_4f_moments_μB": {"Fe": [3.93, -3.93]}, "list_of_orders": [{"order": "the ground state's order (spins opposed in all of the Fe–Fe pairs at 3.92 Å, all at 3.94 Å and none at 5.51 Å)", "energy_meV_per_magnetic_atom": -227}, {"order": "spins opposed in half of the Fe–Fe pairs at 3.92 Å, all at 3.94 Å and none at 5.51 Å", "energy_meV_per_magnetic_atom": -195}, {"order": "spins opposed in none of the Fe–Fe pairs at 3.92 Å, all at 3.94 Å and none at 5.51 Å", "energy_meV_per_magnetic_atom": -160}, {"order": "spins opposed in all of the Fe–Fe pairs at 3.92 Å, half at 3.94 Å and none at 5.51 Å", "energy_meV_per_magnetic_atom": -159}, {"order": "parallel spins", "energy_meV_per_magnetic_atom": 0}]}, "structure": {"cell": {"a": 5.612, "b": 7.827, "c": 5.503}, "sites": [["Pr", "4c", 0.0463, 0.25, 0.489], ["Fe", "4a", 0, 0, 0], ["O", "4c", 0.4794, 0.25, 0.5824], ["O", "8d", 0.2106, 0.5442, 0.711]], "relaxed_in": "r²SCAN+U (U = 2.5 eV on Fe)", "starting_structure": "a measured one from the Crystallography Open Database"}, "measured": ["The measured magnetic order of its Fe atoms is antiferromagnetic, in a G-type pattern, at 8 K, by neutron diffraction (quoted by Massa et al., “Low temperature Terahertz Spectroscopy of LaFeO₃, PrFeO₃, ErFeO₃, and LuFeO₃: magnon resonances and ground multiplet transitions”).", "A real order can be non-collinear, or repeat over a longer distance than any of the few arrangements that are calculated."], "ground_state": {"method": "r²SCAN+U", "program": "our DFT code", "energy_above_hull_meV_per_atom": 0}, "notes_on_the_results": {"notes": ["By their coarse meshes of k-points, the list's energies can be several meV off.", "Spins are opposed in all of the Fe–Fe pairs at 3.91 Å and in all at 3.93 Å. The spins form alternating (110) layers, 2.3 Å apart. The pairs that O bridges at over 140° are Fe–O–Fe at 3.91 Å (153°) and 3.93 Å (153°), all opposed.", "This is the lowest state found from 18 collinear starts. The list's distances and energies, per Fe, are from rougher runs with fewer k-points, on the structure relaxed from parallel spins. With the two compared states relaxed and with the full k-points, this state lies 234 meV per Fe below parallel spins. The list leaves out further states, from −158 up."]}}